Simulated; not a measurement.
{"series": "The ions of WFClₙ, in the gas", "what_changes": "the number of Cl ligands, n", "about": "These values are gathered from the members' own records, and the series may have further members that aren't given here. A pair of members is compared in the methods that have both. The methods disagree on it if two put it in opposite orders, each by more than any stated margin, and it's otherwise too close to tell if one is within that margin. Signs are counted likewise. A percentage is null where the mean size is within the margin. Agreement between methods doesn't show that they're right.", "quantities": [{"quantity": "the vertical ionisation energy, in eV", "methods_and_checks": ["Single points in PySCF, in a triple-zeta basis with diffuse functions (quadruple zeta for CCSD(T)), on ωB97X-D3(BJ) structures, with a shared spin–orbit shift and, unless the value is vertical, zero-point energy. A member may never have been made. The check that follows covers only the members that are marked as within it. On 24 measured vertical ionisation energies of transition metals' compounds (d⁰ and d¹⁰ halides and oxides, metallocenes and two carbonyls), ωB97M-V is off by a mean of 0.22 eV (2.3%), which passes the limit of 5% that was set beforehand, as do its trends."], "members": [{"member": "WF", "note": "The spin–orbit shift, which is only rough for a transition metal's ions, is 0.11 eV for this value.", "ωB97M-V": 8.18, "PBE0-D3(BJ)": 8.32, "r²SCAN-D4": 8.32, "B2GP-PLYP-D3(BJ)": 8.14, "CCSD(T)": 8.19}, {"member": "WFCl", "note": "The methods disagree on the spin of WFCl: the quintet is lower in PBE0-D3(BJ) and r²SCAN-D4, by up to 0.44 eV. The relaxed WFCl is taken as the triplet in every method. The methods disagree on the spin of WFCl: the singlet is lower in r²SCAN-D4, by up to 0.13 eV. The relaxed WFCl is taken as the triplet in every method. Its own record has more doubts.", "ωB97M-V": 8.61, "PBE0-D3(BJ)": 8.18, "r²SCAN-D4": 7.92, "B2GP-PLYP-D3(BJ)": 8.38, "CCSD(T)": 8.34}, {"member": "WFCl2", "ωB97M-V": 8.66, "PBE0-D3(BJ)": 8.63, "r²SCAN-D4": 8.44, "B2GP-PLYP-D3(BJ)": 8.52, "CCSD(T)": 8.59}, {"member": "WFCl3", "ωB97M-V": 8.62, "PBE0-D3(BJ)": 8.49, "r²SCAN-D4": 8.28, "B2GP-PLYP-D3(BJ)": 8.33, "CCSD(T)": 8.44}, {"member": "WFCl4", "ωB97M-V": 9.17, "PBE0-D3(BJ)": 8.88, "r²SCAN-D4": 8.59, "B2GP-PLYP-D3(BJ)": 8.68, "CCSD(T)": 8.88}, {"member": "WFCl5", "ωB97M-V": 11.38, "PBE0-D3(BJ)": 10.93, "r²SCAN-D4": 10.65, "B2GP-PLYP-D3(BJ)": 11.24, "CCSD(T)": 11.19}], "agreement": {"margin": 0.05, "all methods": {"on_each_member's_sign": {"agree": 6, "disagree": 0}, "on_each_pair's_order": {"agree": 10, "disagree": 1, "too_close_to_tell": 4}}, "PBE0-D3(BJ) against ωB97M-V": {"on_each_member's_sign": {"agree": 6, "disagree": 0}, "on_each_pair's_order": {"agree": 11, "disagree": 1, "too_close_to_tell": 3}, "mean_difference": -0.198, "mean_absolute_difference_as_percent_of_the_mean_size": 2.7, "mean_absolute_difference_in_changes_between_members_as_percent_of_their_mean_size": 24.3}, "r²SCAN-D4 against ωB97M-V": {"on_each_member's_sign": {"agree": 6, "disagree": 0}, "on_each_pair's_order": {"agree": 10, "disagree": 1, "too_close_to_tell": 4}, "mean_difference": -0.403, "mean_absolute_difference_as_percent_of_the_mean_size": 4.9, "mean_absolute_difference_in_changes_between_members_as_percent_of_their_mean_size": 33.9}, "B2GP-PLYP-D3(BJ) against ωB97M-V": {"on_each_member's_sign": {"agree": 6, "disagree": 0}, "on_each_pair's_order": {"agree": 12, "disagree": 0, "too_close_to_tell": 3}, "mean_difference": -0.222, "mean_absolute_difference_as_percent_of_the_mean_size": 2.4, "mean_absolute_difference_in_changes_between_members_as_percent_of_their_mean_size": 15.7}, "CCSD(T) against ωB97M-V": {"on_each_member's_sign": {"agree": 6, "disagree": 0}, "on_each_pair's_order": {"agree": 12, "disagree": 0, "too_close_to_tell": 3}, "mean_difference": -0.165, "mean_absolute_difference_as_percent_of_the_mean_size": 1.8, "mean_absolute_difference_in_changes_between_members_as_percent_of_their_mean_size": 11.9}}}, {"quantity": "the adiabatic ionisation energy, in eV", "methods_and_checks": ["Single points in PySCF, in a triple-zeta basis with diffuse functions (quadruple zeta for CCSD(T)), on ωB97X-D3(BJ) structures, with a shared spin–orbit shift and, unless the value is vertical, zero-point energy. A member may never have been made. Each ion has the lowest form that any start reached. Other isomers weren't searched for, and may lie lower. The check that follows covers only the members that are marked as within it. On 23 measured adiabatic ionisation energies of transition metals' compounds (small oxides, carbonyls, Cp compounds and three monofluorides), ωB97M-V is off by a mean of 0.22 eV (2.9%), which passes the limit of 5% that was set beforehand, as do its trends."], "members": [{"member": "WF", "note": "The spin–orbit shift, which is only rough for a transition metal's ions, is 0.12 eV for this value.", "ωB97M-V": 7.97, "PBE0-D3(BJ)": 8.08, "r²SCAN-D4": 8.09, "B2GP-PLYP-D3(BJ)": 7.93, "CCSD(T)": 8.0}, {"member": "WFCl", "note": "The methods disagree on the spin of WFCl: the quintet is lower in PBE0-D3(BJ) and r²SCAN-D4, by up to 0.44 eV. The relaxed WFCl is taken as the triplet in every method. The methods disagree on the spin of WFCl: the singlet is lower in r²SCAN-D4, by up to 0.13 eV. The relaxed WFCl is taken as the triplet in every method.", "ωB97M-V": 8.48, "PBE0-D3(BJ)": 8.06, "r²SCAN-D4": 7.82, "B2GP-PLYP-D3(BJ)": 8.29, "CCSD(T)": 8.27}, {"member": "WFCl2", "note": "The singlet of WFCl2⁺ lies too close to its triplet to be sure of its spin.", "ωB97M-V": 8.34, "PBE0-D3(BJ)": 8.28, "r²SCAN-D4": 8.13, "B2GP-PLYP-D3(BJ)": 8.21, "CCSD(T)": 8.32}, {"member": "WFCl3", "ωB97M-V": 8.32, "PBE0-D3(BJ)": 8.17, "r²SCAN-D4": 8.01, "B2GP-PLYP-D3(BJ)": 8.08, "CCSD(T)": 8.21}, {"member": "WFCl4", "ωB97M-V": 8.83, "PBE0-D3(BJ)": 8.6, "r²SCAN-D4": 8.37, "B2GP-PLYP-D3(BJ)": 8.46, "CCSD(T)": 8.66}, {"member": "WFCl5", "ωB97M-V": 10.28, "PBE0-D3(BJ)": 10.18, "r²SCAN-D4": 10.18, "B2GP-PLYP-D3(BJ)": 10.26, "CCSD(T)": 10.33}], "agreement": {"margin": 0.05, "all methods": {"on_each_member's_sign": {"agree": 6, "disagree": 0}, "on_each_pair's_order": {"agree": 9, "disagree": 4, "too_close_to_tell": 2}}, "PBE0-D3(BJ) against ωB97M-V": {"on_each_member's_sign": {"agree": 6, "disagree": 0}, "on_each_pair's_order": {"agree": 11, "disagree": 2, "too_close_to_tell": 2}, "mean_difference": -0.142, "mean_absolute_difference_as_percent_of_the_mean_size": 2.0, "mean_absolute_difference_in_changes_between_members_as_percent_of_their_mean_size": 24.3}, "r²SCAN-D4 against ωB97M-V": {"on_each_member's_sign": {"agree": 6, "disagree": 0}, "on_each_pair's_order": {"agree": 9, "disagree": 4, "too_close_to_tell": 2}, "mean_difference": -0.27, "mean_absolute_difference_as_percent_of_the_mean_size": 3.6, "mean_absolute_difference_in_changes_between_members_as_percent_of_their_mean_size": 38.4}, "B2GP-PLYP-D3(BJ) against ωB97M-V": {"on_each_member's_sign": {"agree": 6, "disagree": 0}, "on_each_pair's_order": {"agree": 14, "disagree": 0, "too_close_to_tell": 1}, "mean_difference": -0.165, "mean_absolute_difference_as_percent_of_the_mean_size": 1.9, "mean_absolute_difference_in_changes_between_members_as_percent_of_their_mean_size": 18.2}, "CCSD(T) against ωB97M-V": {"on_each_member's_sign": {"agree": 6, "disagree": 0}, "on_each_pair's_order": {"agree": 13, "disagree": 0, "too_close_to_tell": 2}, "mean_difference": -0.0717, "mean_absolute_difference_as_percent_of_the_mean_size": 1.1, "mean_absolute_difference_in_changes_between_members_as_percent_of_their_mean_size": 15.1}}}, {"quantity": "the adiabatic electron affinity, in eV", "methods_and_checks": ["Single points in PySCF, in a triple-zeta basis with diffuse functions (quadruple zeta for CCSD(T)), on ωB97X-D3(BJ) structures, with a shared spin–orbit shift and, unless the value is vertical, zero-point energy. A member may never have been made. Each ion has the lowest form that any start reached. Other isomers weren't searched for, and may lie lower. The check that follows covers only the members that are marked as within it. On 36 measured adiabatic electron affinities of transition metals' compounds (mostly oxides and carbonyls, with only two halides), ωB97M-V is off by a mean of 0.20 eV (9.8%), which passes the limit of 12% that was set beforehand, as do its trends."], "members": [{"member": "WF", "ωB97M-V": 1.36, "PBE0-D3(BJ)": 1.04, "r²SCAN-D4": 0.97, "B2GP-PLYP-D3(BJ)": 1.24, "CCSD(T)": 1.34}, {"member": "WFCl", "note": "The methods disagree on the spin of WFCl: the quintet is lower in PBE0-D3(BJ) and r²SCAN-D4, by up to 0.44 eV. The relaxed WFCl is taken as the triplet in every method. The methods disagree on the spin of WFCl: the singlet is lower in r²SCAN-D4, by up to 0.13 eV. The relaxed WFCl is taken as the triplet in every method. Its own record has more doubts.", "ωB97M-V": 1.54, "PBE0-D3(BJ)": 1.63, "r²SCAN-D4": 1.65, "B2GP-PLYP-D3(BJ)": 1.54, "CCSD(T)": 1.65}, {"member": "WFCl2", "note": "The triplet of WFCl2⁻ lies too close to its quintet to be sure of its spin.", "ωB97M-V": 1.49, "PBE0-D3(BJ)": 1.46, "r²SCAN-D4": 1.42, "B2GP-PLYP-D3(BJ)": 1.42, "CCSD(T)": 1.52}, {"member": "WFCl3", "ωB97M-V": 2.31, "PBE0-D3(BJ)": 2.19, "r²SCAN-D4": 2.09, "B2GP-PLYP-D3(BJ)": 2.17, "CCSD(T)": 2.34}, {"member": "WFCl4", "ωB97M-V": 3.38, "PBE0-D3(BJ)": 3.12, "r²SCAN-D4": 2.93, "B2GP-PLYP-D3(BJ)": 3.11, "CCSD(T)": 3.29}, {"member": "WFCl5", "ωB97M-V": 4.42, "PBE0-D3(BJ)": 4.04, "r²SCAN-D4": 3.8, "B2GP-PLYP-D3(BJ)": 3.97, "CCSD(T)": 4.21}], "agreement": {"margin": 0.05, "all methods": {"on_each_member's_sign": {"agree": 6, "disagree": 0}, "on_each_pair's_order": {"agree": 14, "disagree": 0, "too_close_to_tell": 1}}, "PBE0-D3(BJ) against ωB97M-V": {"on_each_member's_sign": {"agree": 6, "disagree": 0}, "on_each_pair's_order": {"agree": 14, "disagree": 0, "too_close_to_tell": 1}, "mean_difference": -0.17, "mean_absolute_difference_as_percent_of_the_mean_size": 8.3, "mean_absolute_difference_in_changes_between_members_as_percent_of_their_mean_size": 15.5}, "r²SCAN-D4 against ωB97M-V": {"on_each_member's_sign": {"agree": 6, "disagree": 0}, "on_each_pair's_order": {"agree": 14, "disagree": 0, "too_close_to_tell": 1}, "mean_difference": -0.273, "mean_absolute_difference_as_percent_of_the_mean_size": 12.8, "mean_absolute_difference_in_changes_between_members_as_percent_of_their_mean_size": 22.8}, "B2GP-PLYP-D3(BJ) against ωB97M-V": {"on_each_member's_sign": {"agree": 6, "disagree": 0}, "on_each_pair's_order": {"agree": 14, "disagree": 0, "too_close_to_tell": 1}, "mean_difference": -0.175, "mean_absolute_difference_as_percent_of_the_mean_size": 7.2, "mean_absolute_difference_in_changes_between_members_as_percent_of_their_mean_size": 13.2}, "CCSD(T) against ωB97M-V": {"on_each_member's_sign": {"agree": 6, "disagree": 0}, "on_each_pair's_order": {"agree": 14, "disagree": 0, "too_close_to_tell": 1}, "mean_difference": -0.025, "mean_absolute_difference_as_percent_of_the_mean_size": 3.4, "mean_absolute_difference_in_changes_between_members_as_percent_of_their_mean_size": 9.2}}}, {"quantity": "the peak of the total cross section for ionisation by electrons, in Å²", "methods_and_checks": ["The binary-encounter-Bethe (BEB) model, on PySCF's Hartree–Fock orbitals with its threshold moved to DFT's ionisation energy, or on G₀W₀'s levels from ωB97X-D3(BJ). Both have core potentials beyond Ne. On 1 measured peak cross section of a transition metal's compound, BEB on Hartree–Fock's levels is off by 0.30 Å² (2.0%), but that is too few to judge."], "members": [{"member": "WF", "BEB on Hartree–Fock's levels": 6.92, "BEB on G₀W₀'s levels": 7.77}, {"member": "WFCl", "note": "The methods disagree on the spin of WFCl: the quintet is lower in PBE0-D3(BJ) and r²SCAN-D4, by up to 0.44 eV. The relaxed WFCl is taken as the triplet in every method. The methods disagree on the spin of WFCl: the singlet is lower in r²SCAN-D4, by up to 0.13 eV. The relaxed WFCl is taken as the triplet in every method.", "BEB on Hartree–Fock's levels": 8.47, "BEB on G₀W₀'s levels": 10.0}, {"member": "WFCl2", "BEB on Hartree–Fock's levels": 11.2, "BEB on G₀W₀'s levels": 13.0}, {"member": "WFCl3", "BEB on Hartree–Fock's levels": 13.8, "BEB on G₀W₀'s levels": 16.0}, {"member": "WFCl4", "BEB on Hartree–Fock's levels": 16.1, "BEB on G₀W₀'s levels": 19.1}, {"member": "WFCl5", "BEB on Hartree–Fock's levels": 18.6, "BEB on G₀W₀'s levels": 22.3}], "agreement": {"BEB on G₀W₀'s levels against BEB on Hartree–Fock's levels": {"on_each_member's_sign": {"agree": 6, "disagree": 0}, "on_each_pair's_order": {"agree": 15, "disagree": 0}, "mean_difference": 2.18, "mean_absolute_difference_as_percent_of_the_mean_size": 17.4, "mean_absolute_difference_in_changes_between_members_as_percent_of_their_mean_size": 22.7}}}, {"quantity": "the mean static electronic polarisability, in Å³", "methods_and_checks": ["ωB97M-V without its VV10 term, in PySCF, with all electrons in x2c-TZVPPall and diffuse functions. The polarisability is the electronic part alone, from the dipole in small static fields. The check that follows covers only the members that are marked as within it. On 16 measured polarisabilities (of hydrides, halides, three metallocenes and OsO4), ωB97M-V is off by a mean of 0.31 Å³ (3.6%), which passes the limit of 6% that was set beforehand, as do its trends."], "members": [{"member": "WF", "ωB97M-V": 8.25}, {"member": "WFCl", "note": "The methods disagree on the spin of WFCl: the quintet is lower in PBE0-D3(BJ) and r²SCAN-D4, by up to 0.44 eV. The relaxed WFCl is taken as the triplet in every method. The methods disagree on the spin of WFCl: the singlet is lower in r²SCAN-D4, by up to 0.13 eV. The relaxed WFCl is taken as the triplet in every method.", "ωB97M-V": 9.14}, {"member": "WFCl2", "ωB97M-V": 10.1}, {"member": "WFCl3", "ωB97M-V": 12.7}, {"member": "WFCl4", "ωB97M-V": 15.6}, {"member": "WFCl5", "ωB97M-V": 18.9}]}]}